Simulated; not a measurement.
{"series": "Ir through openings in monolayer 1H-NbS₂", "what_changes": "the opening", "about": "These values are gathered from the members' own records, and the series may have further members that aren't given here. A pair of members is compared in the methods that have both. The methods disagree on it if two put it in opposite orders, each by more than any stated margin, and it's otherwise too close to tell if one is within that margin. Signs are counted likewise. A percentage is null where the mean size is within the margin. Agreement between methods doesn't show that they're right.", "quantities": [{"quantity": "the barrier for one neutral atom to pass through, from where it lands on the upper face (0 where it falls into the opening; a low one can hide a deep trap, as it leaves out the energy to get away), in eV", "methods_and_checks": ["Plane-wave PAW DFT in our DFT code, on a neutral, free-standing sheet. r²SCAN+rVV10 (in TaS₂ and NbS₂, rev-vdW-DF2) relaxed the minima and paths, which the learned potential PET-MAD-S 1.6 proposed, and the other functionals are single points at its structures. The barriers are unchecked, as we found no measured one for a metal's passage through a known opening. Against related measurements, mostly on supported sheets or bulk crystals, r²SCAN+rVV10 missed two of our marks. Taking a top under the free atom's energy plus 0.3 eV as passable, it gave 4 of 5 reported outcomes (3 of them inferred with DFT's help), but not the only one that was blocked, Au at bilayer silica. For K on graphene it gave a binding 46% (0.46 eV) stronger, and a height just over 7% lower, than those on graphite, against marks of 25% and 7%. It met our marks on 6 bond lengths in graphene's holes (1.2% off on average; 4 are EXAFS fits of N-doped carbon powders) and on adatoms' sites and magnetism (5 of 6 right, but not Co's site). The search can miss a lower path or minimum. A second one, with other random starts and twice the effort, moved 5 of 58 random cases' barriers by over 0.1 eV: one down by 0.4 eV (53%), and four up by 8 to 14%. Another learned potential led DFT to a barrier over 0.1 eV lower in 2 of 27 (by 4 to 5%), and to such a deeper minimum in 1 of 28 (by 7% of its binding). Cells about twice as large moved 10 barriers by 0.05 eV on average (1.5% of their mean, but 45% of the smallest), and their binding energies by up to 7%, though the cases that depend most on the k-mesh weren't among them. In 4 cases VASP, on the same structures, differed by up to 0.02 eV in the barrier (at most 8%) and up to 0.13 eV in the binding energy (29% of that one)."], "members": [{"member": "no defect", "note": "A trap lies on the path, out of which the atom has to climb about 2.5 eV in rev-vdW-DF2, more than the barrier from above.", "rev-vdW-DF2": 1.97, "r²SCAN+rVV10": 2.21, "RPBE": 2.14}, {"member": "one S vacancy in the upper face", "note": "On the way from below the atom meets a trap, out of which it has to climb about 1.5 eV in rev-vdW-DF2, more than the barrier from that side.", "rev-vdW-DF2": 1.82, "r²SCAN+rVV10": 2.02, "RPBE": 1.74}, {"member": "two S vacancies, one in each face and as close as they can be", "note": "In rev-vdW-DF2 the opening holds the atom 2.2 eV more tightly than the perfect sheet does, so getting away costs more than passing.", "rev-vdW-DF2": 1.53, "r²SCAN+rVV10": 1.6, "RPBE": 1.7}], "agreement": {"margin": 0.1, "all methods": {"on_each_member's_sign": {"agree": 3, "disagree": 0}, "on_each_pair's_order": {"agree": 2, "disagree": 0, "too_close_to_tell": 1}}, "r²SCAN+rVV10 against rev-vdW-DF2": {"on_each_member's_sign": {"agree": 3, "disagree": 0}, "on_each_pair's_order": {"agree": 3, "disagree": 0}, "mean_difference": 0.17, "mean_absolute_difference_as_percent_of_the_mean_size": 9.6, "mean_absolute_difference_in_changes_between_members_as_percent_of_their_mean_size": 38.6}, "RPBE against rev-vdW-DF2": {"on_each_member's_sign": {"agree": 3, "disagree": 0}, "on_each_pair's_order": {"agree": 2, "disagree": 0, "too_close_to_tell": 1}, "mean_difference": 0.0867, "mean_absolute_difference_as_percent_of_the_mean_size": 7.9, "mean_absolute_difference_in_changes_between_members_as_percent_of_their_mean_size": 56.8}}}, {"quantity": "the atom's binding energy in the deepest minimum that was found at the opening with the sheet's atoms in their places, from the free atom (positive where it binds), in eV", "methods_and_checks": ["Plane-wave PAW DFT in our DFT code, on a neutral, free-standing sheet. r²SCAN+rVV10 (in TaS₂ and NbS₂, rev-vdW-DF2) relaxed the minima and paths, which the learned potential PET-MAD-S 1.6 proposed, and the other functionals are single points at its structures. The barriers are unchecked, as we found no measured one for a metal's passage through a known opening. Against related measurements, mostly on supported sheets or bulk crystals, r²SCAN+rVV10 missed two of our marks. Taking a top under the free atom's energy plus 0.3 eV as passable, it gave 4 of 5 reported outcomes (3 of them inferred with DFT's help), but not the only one that was blocked, Au at bilayer silica. For K on graphene it gave a binding 46% (0.46 eV) stronger, and a height just over 7% lower, than those on graphite, against marks of 25% and 7%. It met our marks on 6 bond lengths in graphene's holes (1.2% off on average; 4 are EXAFS fits of N-doped carbon powders) and on adatoms' sites and magnetism (5 of 6 right, but not Co's site). The search can miss a lower path or minimum. A second one, with other random starts and twice the effort, moved 5 of 58 random cases' barriers by over 0.1 eV: one down by 0.4 eV (53%), and four up by 8 to 14%. Another learned potential led DFT to a barrier over 0.1 eV lower in 2 of 27 (by 4 to 5%), and to such a deeper minimum in 1 of 28 (by 7% of its binding). Cells about twice as large moved 10 barriers by 0.05 eV on average (1.5% of their mean, but 45% of the smallest), and their binding energies by up to 7%, though the cases that depend most on the k-mesh weren't among them. In 4 cases VASP, on the same structures, differed by up to 0.02 eV in the barrier (at most 8%) and up to 0.13 eV in the binding energy (29% of that one)."], "members": [{"member": "no defect", "rev-vdW-DF2": 6.87, "r²SCAN+rVV10": 6.32, "RPBE": 5.74}, {"member": "one S vacancy in the upper face", "rev-vdW-DF2": 6.56, "r²SCAN+rVV10": 6.39, "RPBE": 5.36}, {"member": "two S vacancies, one in each face and as close as they can be", "rev-vdW-DF2": 8.17, "r²SCAN+rVV10": 7.97, "RPBE": 6.89}], "agreement": {"margin": 0.1, "all methods": {"on_each_member's_sign": {"agree": 3, "disagree": 0}, "on_each_pair's_order": {"agree": 2, "disagree": 0, "too_close_to_tell": 1}}, "r²SCAN+rVV10 against rev-vdW-DF2": {"on_each_member's_sign": {"agree": 3, "disagree": 0}, "on_each_pair's_order": {"agree": 2, "disagree": 0, "too_close_to_tell": 1}, "mean_difference": -0.307, "mean_absolute_difference_as_percent_of_the_mean_size": 4.3, "mean_absolute_difference_in_changes_between_members_as_percent_of_their_mean_size": 23.6}, "RPBE against rev-vdW-DF2": {"on_each_member's_sign": {"agree": 3, "disagree": 0}, "on_each_pair's_order": {"agree": 3, "disagree": 0}, "mean_difference": -1.2, "mean_absolute_difference_as_percent_of_the_mean_size": 16.7, "mean_absolute_difference_in_changes_between_members_as_percent_of_their_mean_size": 9.3}}}]}